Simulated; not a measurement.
{"formula": "Cu3SbSe3", "space_group": "Pnma", "property": "point defect", "of": {"defect": "Se vacancy", "site": ["Se", "8d", 0.1576, 0.0598, 0.8449]}, "method": {"name": "DD-RSH-CAM supercell at one k-point, with the atoms held where r²SCAN left them after a search in PBEsol, and corrected for its size", "program": "VASP 6.6.1, with our DFT code for the band gap and the permittivities, and pydefect 0.10.1 for the correction", "known_error": "Seven anion vacancies' levels were 0.2 eV from measured ones on average."}, "notes": ["Only the nearest neighbours are listed, so longer bonds may be left out.", "The remaining notes are on the crystal's structure and ground state.", "r²SCAN puts Cu's and Ag's filled d levels too high, so such a compound's gap is typically 0.6 to 1.1 eV too narrow, and can close."], "caution": "Some of these results are doubtful; see the notes after them.", "values": {"host_band_gap_eV": 1.58, "stable_charges": [2, 1, 0], "further_charges_may_be_stable": true, "transition_levels": [{"charges": "+2/+1", "above_valence_band_eV": 0.19, "below_conduction_band_eV": 1.39}, {"charges": "+1/0", "above_valence_band_eV": 0.63, "below_conduction_band_eV": 0.95}]}, "structure": {"cell": {"a": 8.017, "b": 10.604, "c": 6.829}, "sites": [["Cu", "4c", 0.209, 0.25, 0.0532], ["Cu", "8d", 0.1034, 0.0508, 0.2269], ["Sb", "4c", 0.2472, 0.25, 0.6165], ["Se", "4c", 0.0089, 0.25, 0.3555], ["Se", "8d", 0.1576, 0.0598, 0.8449]], "relaxed_in": "r²SCAN", "starting_structure": "a measured one from the Crystallography Open Database"}, "ground_state": {"method": "r²SCAN", "program": "our DFT code", "energy_above_hull_meV_per_atom": 31, "magnetic_order": "none"}, "notes_on_the_results": {"notes": ["Charges from +2 to 0 were calculated, in a supercell of 56 atoms whose images lie 10.5 Å apart. There, at one mean-value k-point, away from Γ, VASP relaxed eight defect structures with PBEsol, and then, with r²SCAN, the best at each charge that the defect held. A relaxation stops, often at its first step in the second functional, once it is predicted to gain under 4 meV more in the first or 8 meV in the second, and that gain is counted. One that runs out of steps may have up to 50 meV left. The size correction (after Kumagai and Oba) uses a static permittivity of 12.2 to 18.9 by axis. Of two sites it is on the one that is lowest at a charge of +2, by 0.29 eV in PBEsol. Its other charges were started only there, and on another site its levels may differ.", "VASP then ran DD-RSH-CAM on three of the defect's structures and on the perfect cell, with the atoms held. Those are the states that were stable in r²SCAN or might become so, and the hybrid hasn't tested any other charge. The valence-band top is the perfect cell's highest level, moved by r²SCAN's step from its k-point to the true top, and the gap of 1.6 eV is DD-RSH-CAM's by our DFT code. These values leave out spin–orbit coupling, which narrows the ground state's gap by 0.03 eV. DD-RSH-CAM's share of exact exchange falls from 100% at short range to 8% at long range, which is the inverse of the crystal's electronic permittivity, and is half way between at 0.4 Å. In our tests DD-RSH-CAM gives Cu₂O its measured gap, but makes those of CuCl, CuBr and CuI 0.5 to 0.8 eV too wide.", "As the Fermi level rises through the gap, the defect's charge seems to go from +2 to +1, then 0. (+2/+1) lies 0.19 eV above the valence-band top and 1.39 eV below the conduction-band bottom. (+1/0) lies 0.63 eV above the valence-band top and 0.95 eV below the conduction-band bottom. No negative state was found to be stable in the gap.", "Counting from the valence-band top, the study from r²SCAN's energies, in HSE06's gap of 1.3 eV, has (+1/0) at 0.42 eV. That puts (+1/0) 0.89 eV below HSE06's conduction-band bottom. Not all of that study's levels are settled.", "At a charge of +2, one Cu atom nearby moves 1.6 Å away from the site, and then has 3 Se at 2.36 to 2.69 Å, 2 Cu at 2.52 to 2.76 Å and 1 Sb at 2.73 Å. At a charge of +1, with one unpaired electron and 55% of the atoms' spin on one Sb and one Cu, one Cu atom nearby moves 1.6 Å away from the site, and then has 3 Se at 2.35 to 2.72 Å, 2 Cu at 2.54 to 2.76 Å and 1 Sb at 2.73 Å. At a charge of 0, one Cu atom nearby moves 1.6 Å away from the site, and then has 2 Se at 2.32 Å, 3 Cu at 2.60 to 2.68 Å and 1 Sb at 2.78 Å, while one other Cu atom moves 1.3 Å.", "At a charge of +2, DD-RSH-CAM leaves a force of 1.1 eV/Å, net of any in the perfect cell, on an atom, so that state might gain up to some tenths of an eV by relaxing.", "No run was made at a negative charge, since the search stops where PBEsol shows no level of the defect's own for more electrons, so such a state isn't ruled out. That near the valence-band top, and at so high a charge, (+2/+1) may not lie in the gap at all, given the error of the correction for the cell's size.", "The study in r²SCAN has these doubts, which the hybrid hasn't tested. With the Fermi level at the conduction-band bottom, Sb on Se's site and a distant vacancy of Sb together cost 2.3 eV less, so there this vacancy may turn into such a pair. A separate search, for the crystal's doping limits, found this defect lower, with a formation energy at the valence-band top of 3.54 eV at a charge of −2, though perhaps on another site. So a stable charge or a level may be missing or wrong here."]}, "run_times": {"this_property": ["Our DFT code, r²SCAN DFPT permittivity and Born charges with their ground state (28 atoms, 54 k-points, further k-points of its own for the field's response): 4.5 min on 16 vCPUs (AMD EPYC).", "Our DFT code, RPA@r²SCAN dielectric matrix at one q-point with its ground state (28 atoms, 2 k-points, 2,422 empty bands, 100 eV screening cutoff): 1.7 min on 16 vCPUs (AMD EPYC).", "Our DFT code, DD-RSH-CAM single point (28 atoms, 36 k-points): 19 min on 32 vCPUs (Intel Xeon).", "Our DFT code, DD-RSH-CAM's screened stand-in single point with band energies (28 atoms, 36 k-points, bands at 4 k-points): 12 min on 32 vCPUs (AMD EPYC).", "Our DFT code, HSE06 single point with band energies (28 atoms, 36 k-points, bands at 4 k-points): 9.9 min on 32 vCPUs (AMD EPYC).", "Our DFT code, r²SCAN single point with band energies (28 atoms, 54 k-points, bands at 4 k-points): 16 s on 16 vCPUs (AMD EPYC).", "Our DFT code, r²SCAN DFPT Γ-point phonons, permittivity and Born charges with their ground state (28 atoms, 54 k-points, further k-points of its own for the field's response): 7.7 min on 16 vCPUs (AMD EPYC).", "pydefect, finite-size charge corrections, 9 runs: 2 to 3 s each on 4 vCPUs, summing to 22 s.", "Its runs, timed or not, include those on the perfect crystal, and the semilocal search for the defect's structures."]}}